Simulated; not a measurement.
{"formula": "RuSb2", "space_group": "Pnnm", "property": "relaxed structure and ground state", "method": {"name": "LDA", "program": "dft", "in_general": "The crystal is relaxed with density functional theory in a plane-wave PAW code, using LDA, the local density approximation, with spin. DFT starts from a learned potential's guess (PET-MAD or PET-OMat) where that lies near the starting structure, and from the starting structure too where the guess goes far. A few collinear magnetic orders are tried wherever a moment survives, and the relaxation keeps the starting symmetry unless such an order lowers it. All this is at 0 K, for perfectly ordered crystals, without zero-point energy, spin–orbit coupling, a Hubbard U or long-range dispersion forces.", "caveats": ["Its PAW files were made for PBE, and in tests two programs' LDA formation energies typically differed by 0.01 eV per atom, and by 0.02 in oxides."]}, "structure": {"cell": {"a": 5.916, "b": 6.621, "c": 3.158}, "sites": [["Ru", "2a", 0, 0, 0], ["Sb", "4g", 0.1822, 0.3575, 0]], "relaxed_in": "LDA", "starting_structure": "a measured one from the Crystallography Open Database", "before_relaxation": {"space_group": "Pnnm", "cell": {"a": 5.951, "b": 6.674, "c": 3.179}, "sites": [["Ru", "2a", 0, 0, 0], ["Sb", "4g", 0.1812, 0.359, 0]]}}, "values": {"volume_Å3_per_atom": 20.62, "density_g_per_cm3": 9.25, "formation_energy_eV_per_atom": -0.257, "band_gap_eV": 0.0, "magnetic_order": "none"}, "measured": ["Measured at an unlisted temperature: a = 5.951 Å, b = 6.674 Å and c = 3.179 Å (Acta Chemica Scandinavica A 31, 253, 1977; COD 9009915). The relaxed volume is 2.0% smaller. In the measured cell, the relaxed fractional coordinates put every atom within 0.02 Å of its measured place."], "notes_on_the_results": {"notes": ["Relaxed RuSb₂: space group Pnnm, 6 atoms in the primitive cell, 20.62 Å³ per atom, 9.25 g/cm³", "Neighbours: Ru has 6 Sb (2 at 2.60 and 4 at 2.63 Å) and 2 Ru at 3.16 Å. Sb has 3 Ru (1 at 2.60 and 2 at 2.63 Å) and 3 Sb (1 at 2.87 and 2 at 3.16 Å).", "Formation energy: −0.257 eV per atom, from hcp Ru (space group P6_3/mmc) and rhombohedral Sb (space group R-3m).", "Magnetism: no moments. No lower state came from starting with parallel spins.", "Band gap (LDA): none, as the valence and conduction bands overlap, by at least 0.03 eV. The density of states at the Fermi level, averaged over about 0.1 eV, is 0.04 per eV per atom."]}, "run_times": {"this_calculation": ["LDA single point, 6 runs (6 atoms): from 4 s (384 k-points) to 21 s (270 k-points, spin-polarised, light settings) on 4 vCPUs, summing to 48 s.", "LDA relaxation (6 atoms, 160 k-points, 8 steps): 20 s on 4 vCPUs (AMD EPYC).", "LDA single point with band energies, 3 runs (6 atoms, 360 k-points): from 4 s (bands at 14 k-points) to 25 s (bands at 294 k-points) on 4 vCPUs, summing to 41 s.", "LDA single point with band energies (6 atoms, 360 k-points, bands at 970 k-points): 17 s on 16 vCPUs (AMD EPYC).", "Together these used 12 vCPU-minutes."]}}